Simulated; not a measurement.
{"formula": "Lu4O4Se3", "space_group": "Amm2", "property": "band gap", "method": {"name": "HSE06, without phonons or spin–orbit coupling, but for the values that name the coupling", "program": "dft", "known_error": "In our tests on 150 semiconductors to which it gave 1 to 4 eV, HSE06 missed the measured gap by 0.3 eV on average, and was up to about 1 eV too narrow in ionic ones."}, "notes": ["Coordinates of k are in the reciprocal axes of the conventional cell."], "values": {"band_gap_eV": 1.8, "gap_type": "direct", "valence_top_at": "zone-boundary point k = (0.5, 0, 0)", "conduction_bottom_at": "zone-boundary point k = (0.5, 0, 0)", "least_direct_gap_eV": 1.8, "band_gap_with_spin_orbit_eV": 1.78}, "structure": {"cell": {"a": 8.221, "b": 3.746, "c": 12.145}, "sites": [["Lu", "2a", 0, 0, 0], ["Lu", "2b", 0.5, 0, 0.0145], ["Lu", "4c", 0.2387, 0, 0.6742], ["O", "2a", 0, 0, 0.5879], ["O", "2b", 0.5, 0, 0.6118], ["O", "4c", 0.2454, 0, 0.0788], ["Se", "2a", 0, 0, 0.3121], ["Se", "4c", 0.3513, 0, 0.3478]], "relaxed_in": "r²SCAN", "starting_structure": "a calculated one from the Alexandria database"}, "ground_state": {"method": "r²SCAN", "program": "dft", "energy_above_hull_meV_per_atom": 27, "band_gap_eV": 1.32, "magnetic_order": "none"}, "notes_on_the_results": {"notes": ["The gap with spin–orbit coupling is HSE06's, less the 0.02 eV that the coupling takes from the gap in r²SCAN on this structure."]}, "run_times": {"this_property": ["HSE06 single point with band energies (11 atoms, 96 k-points, bands at 4 k-points): 48 s on 16 vCPUs (Intel Xeon).", "r²SCAN+SOC single point with band energies (11 atoms, 48 k-points, with a search for the band edges over many further k-points): 30 s on 16 vCPUs (AMD EPYC).", "Together these used 21 vCPU-minutes.", "Of these, the runs added for a study of the band edges with spin–orbit coupling (methods run: r²SCAN+SOC) used 8.0 vCPU-minutes.", "A calculation may also rest on runs that weren't added for it."]}}